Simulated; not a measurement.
{"step": "SiIOC(CH3)(CHC(CH3)(O))* → SiOC(CH3)(CHC(CH3)(O))* + I*", "face": "PtSi(011)", "about": "Part of a network of reactions for the thermal atomic layer deposition of PtSi on itself. The slab was cut from the crystal at rev-vdW-DF2's lattice (a = 5.657, b = 3.626, c = 5.967 Å), and is 8.2 Å thick, with its lowest 50% of atoms held and Si outermost. In rev-vdW-DF2 it had the lowest surface energy of 37 endings of 9 low-index faces that aren't polar, each in its smallest cell, at chemical potentials midway between those of the film's equilibria with its two neighbouring solids. In rev-vdW-DF2's tests of this slab with Cl, CO and an adatom, a finer k-mesh than the energies' moved an energy of adsorption by up to 0.02 eV (1.4%), and more held layers by 0.11 eV (9.7%), where the percentages are of those energies' mean size.", "method": "Plane-wave PAW DFT in our DFT code. rev-vdW-DF2 made the structures and vibrations, from starts that learned potentials proposed, and r²SCAN+rVV10, optB88-vdW and RPBE are single points on those structures. optB88-vdW is close kin to rev-vdW-DF2, so their agreement shows little, and RPBE has no dispersion, so it binds large fragments too weakly. A star marks what is adsorbed. Each fragment is alone in its cell on a clean face, where a film that grows is crowded and rough. Energies are electronic, with no zero-point energy unless they say so. The slab is Pt48Si48, with its lowest 48 atoms held, in a cell of 1.58 nm² by 25 Å, with a dipole correction. Its k-mesh is 2×2 shifted for structures and 2×2 shifted for energies, which are extrapolated from a Gaussian smearing of 0.2 eV. Each energy had a search for lower electronic states. rev-vdW-DF2's also tested for a magnet, and the other methods have spin only where it found one. Wavenumbers are with the slab held still, so by the reduced mass the stretch of a bond to one of its atoms is too low, by up to about half where that atom is much the lighter. Reactants and products are each at their lowest found, and apart, from runs that aren't among those timed here. Atoms count as bonded within 1.22 times the sum of their covalent radii plus 0.1 Å, and hollows of different stacking aren't told apart.", "search": "The learned potential PET-MAD began 18 scans and 40 guesses with the bonds half made, and refined the lowest, which it also tried at 24 other places. Another learned potential climbed from 32 copies of the lowest tops. DFT tried 3 of the lowest paths, and a lower one may exist. Moves between sites and conformers are taken to be faster than the step. One calculator jumped between all these structures, which is the likely cause of any warning on its trajectory's energy.", "known_errors": ["Against 15 barriers of small molecules on Ru, Rh, Ir and NiAl, derived from measurements (three are those of functionals that match molecular beams, one of them RPBE), the mean absolute error was 0.41 eV (46% of the mean size) in rev-vdW-DF2, 0.50 (55%) in r²SCAN+rVV10, 0.35 (39%) in optB88-vdW and 0.16 (18%) in RPBE. On average rev-vdW-DF2 put the 7 from the gas 0.56 eV (77%) too low, the 5 splittings on the surface 0.29 eV (31%) too low and the 3 recombinations 0.28 eV (22%) too high. In rev-vdW-DF2, 29 differences between them of over 0.2 eV (0.87 on average) were 58% off, and 86% had the right sign. So rev-vdW-DF2 missed our pass mark (0.2 eV and 25%, with differences under 50% off and 85% right in sign). RPBE met it. Trends between faces are barely tested. No measured case had a halogen, a precursor or a large ligand, or was on Mo or a silicide.", "A random 162 steps were searched again on PET-MAD alone, about three times as hard and from another seed. In rev-vdW-DF2 its top was over 0.1 eV lower (about 14% of a typical barrier) in 24, and that much higher in 11. Only 10 of the lower ones were converged saddles that lead to the products, and those were at most 0.5 eV lower.", "As a test of the program alone, VASP made r²SCAN+rVV10 single points on the same structures for 1099 steps of smaller fragments without spin. Its barriers differed from our DFT code's by a mean 0.004 eV (0.6% of their mean size), and by at most 0.03."], "outcome": "The top is a saddle that was converged on DFT's forces, with a negative curvature along its mode. DFT relaxations from its two sides gave the structures before and after it. Those could stop at 0.05 eV/Å, so either may be a shelf and no true minimum.", "top_above_the_reactants_eV": {"rev-vdW-DF2": 0.3, "r²SCAN+rVV10": 0.38, "optB88-vdW": 0.31, "RPBE": 0.42, "range": "0.12 eV, 34% of their mean size (0.08 eV without RPBE)"}, "reaction_energy_eV": {"rev-vdW-DF2": -0.04, "r²SCAN+rVV10": 0.03, "optB88-vdW": 0.0, "RPBE": -0.08, "range": "0.11 eV, of values near zero (0.07 eV without RPBE)", "signs": "too near zero to tell"}, "rates": {"about": "By transition-state theory, at kT/h over the highest in free energy of the top and the two sides, with no tunnelling, diffusion or count of equivalent paths. Where two fragments meet, a constant is per site, and is to be multiplied by both coverages. The adsorbate's atoms vibrate harmonically on a rigid slab, with imaginary modes and those under 50 cm⁻¹ raised to that, which understates the entropy of what is loosely bound.", "°C": [200, 300, 400], "forward": {"rev-vdW-DF2_zero_point_change_to_the_top_eV": -0.02, "rev-vdW-DF2_prefactor_over_the_top_at_300_°C_per_s": "2.5e+12", "log10_rate_constant_per_s": {"rev-vdW-DF2": [9.5, 10.0, 10.4], "r²SCAN+rVV10": [8.5, 9.2, 9.7], "optB88-vdW": [9.3, 9.8, 10.2], "RPBE": [8.2, 8.9, 9.5], "range": [1.3, 1.1, 0.9], "range_without_RPBE": [1.0, 0.8, 0.7]}}, "backward": {"rev-vdW-DF2_zero_point_change_to_the_top_eV": -0.01, "rev-vdW-DF2_prefactor_over_the_top_at_300_°C_per_s": "1.6e+12", "log10_rate_constant_per_s": {"rev-vdW-DF2": [8.7, 9.3, 9.7], "r²SCAN+rVV10": [8.5, 9.2, 9.6], "optB88-vdW": [8.9, 9.5, 9.9], "RPBE": [6.9, 7.9, 8.5], "range": [2.0, 1.6, 1.4], "range_without_RPBE": [0.4, 0.3, 0.3]}}}, "in_rev-vdW-DF2": {"apart": {"SiIOC(CH3)(CHC(CH3)(O))*": "O to 1 Si; C to 1 Si; Si to 1 Pt and 1 Si", "SiOC(CH3)(CHC(CH3)(O))*": "O to 1 Si; C to 1 Si; Si to 2 Pt and 1 Si", "I*": "I to 1 Si"}, "along_the_path": {"before": {"eV_against_the_top_on_the_structures_mesh": -0.25, "parting_Si15–I16_Å": 2.46, "bonded": "O to 1 Si; C to 1 Si; Si to 1 Pt and 1 Si"}, "top": {"eV_against_the_top_on_the_structures_mesh": 0.0, "parting_Si15–I16_Å": 2.73, "bonded": "O to 1 Si; C to 1 Si; Si to 1 Pt and 1 Si; I to 1 Si"}, "after": {"eV_against_the_top_on_the_structures_mesh": -0.14, "parting_Si15–I16_Å": 3.64, "bonded": "O to 1 Si; C to 1 Si; Si to 1 Pt and 1 Si; I to 1 Si"}}, "at_the_top": {"bonds_to_the_slab_Å": {"O6–Si(s)": [1.67], "C9–Si(s)": [1.95], "Si15–Si(s)": [2.4], "Si15–Pt(s)": [2.43], "I16–Si(s)": [2.82]}, "own_bonds_Å": {"C1–C5": 1.49, "C5–O6": 1.39, "C5–C7": 1.35, "C7–C9": 1.51, "C9–C10": 1.52, "C9–O14": 1.47, "O14–Si15": 1.66, "Si15–I16": 2.73}, "bader_charge_e": -1.17, "bader_charges_e": {"C1": 0.04, "C5": 0.46, "O6": -1.36, "C7": -0.04, "C9": -0.14, "C10": 0.03, "O14": -1.32, "Si15": 1.26, "I16": -0.28}, "work_function_eV": {"clean": 5.07, "with_it": 4.78}, "d_band_centre_of_the_bonded_atoms_when_clean_eV": -3.52, "largest_move_of_a_slab_atom_Å": 0.11, "wavenumbers_cm-1": "47i 38 65 73 94 114 130 171 193 224 229 252 263 286 306 327 350 415 493 514 581 633 738 784 859 894 930 1004 1021 1025 1070 1136 1153 1275 1350 1361 1413 1419 1423 1430 1608 2914 2931 2976 2998 3032 3039 3080", "structure_Å": "C1 0.00 0.00 2.77; H2 0.73 -0.07 1.94; H3 0.34 0.81 3.43; H4 0.00 -0.95 3.31; C5 -1.35 0.32 2.22; O6 -1.39 1.57 1.60; C7 -2.43 -0.49 2.35; H8 -2.24 -1.44 2.86; C9 -3.84 -0.33 1.84; C10 -4.52 0.97 2.25; H11 -4.61 0.99 3.35; H12 -3.93 1.84 1.93; H13 -5.52 1.04 1.80; O14 -4.63 -1.45 2.37; Si15 -5.70 -2.36 1.49; I16 -8.27 -1.84 2.28; Si(s) -1.30 1.84 -0.05; Si(s) -3.69 -0.62 -0.08; Pt(s) -5.68 -1.87 -0.89; Si(s) -4.85 -4.11 0.08; Si(s) -9.65 -1.11 -0.07"}}, "run_times": ["a search for a fragment's poses with the learned potential PET-MAD (112 atoms): 1,510 s on 16 vCPUs (AMD EPYC).", "a search for a step's saddles with the learned potential PET-MAD (112 atoms): 751 s on 16 vCPUs (Intel Xeon).", "rev-vdW-DF2 search for a saddle and its ends in our DFT code, with the learned potential PET-MAD choosing the steps (112 atoms): 1,235 s on 16 vCPUs (AMD EPYC).", "rev-vdW-DF2 relaxation of a slab in our DFT code (96 atoms): 43 s on 16 vCPUs (AMD EPYC).", "rev-vdW-DF2 single point on a slab in our DFT code, with a search for lower electronic states, 3 runs (96 to 112 atoms): 25 to 295 s each on 16 vCPUs (AMD EPYC).", "r²SCAN+rVV10 single point on a slab in our DFT code, with a search for lower electronic states, 2 runs (96 to 112 atoms): 137 to 462 s each on 16 vCPUs (AMD EPYC, Intel Xeon).", "optB88-vdW single point on a slab in our DFT code, with a search for lower electronic states, 2 runs (96 to 112 atoms): 42 to 50 s each on 16 vCPUs (AMD EPYC).", "RPBE single point on a slab in our DFT code, with a search for lower electronic states, 2 runs (96 to 112 atoms): 25 to 50 s each on 16 vCPUs (AMD EPYC, Intel Xeon).", "searches for saddles and their ends with a learned potential, and not DFT (112 atoms): 25 s on one shared H100.", "rev-vdW-DF2 force constants of an adsorbate by finite differences in our DFT code, 3 runs (112 atoms): 695 to 917 s each on 16 vCPUs (AMD EPYC)."]}